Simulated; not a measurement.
{"material": "amorphous Si₀.₈Hf₀.₂O₂ on monolayer WSe₂", "family": "amorphous insulators on monolayer channels", "design": {"channel": "WSe2", "host": "Si", "guest": "Hf", "share": 0.2, "nitrogen": 0}, "what": "one cell of amorphous Si₀.₈Hf₀.₂O₂", "formula": "Hf7O70Si28", "method": "Quenched from the melt with the learned potential PET-MAD, which also gave the vibrations, and relaxed with its cell in r²SCAN (our DFT code). The gap with vibrations is from one snapshot, so its difference from the gap at rest is noisy. A gap is at Γ. It passes over one filled level for every 20 anions, and up to as many empty ones that are spread over fewer than ten atoms. The optical permittivity is from r²SCAN in VASP.", "check_against_measurements": {"summary": "This method failed its check, against 20 barriers for holes by photoemission on MoS₂ and WS₂ of one or more layers. A change of insulator was 1.31 eV off (root mean square), where 0.5 was allowed and predicting no change gives 1.28. The values were 1.0 eV off, and the worst, one each of TiO₂ and ZnO, 2.5 eV. Three changes of channel on silica were 0.95 eV off, against 0.57. Six conduction edges by internal photoemission were from 0.4 eV too low to 1.4 eV too high. These figures are from before hydrogen was tethered to the anions in the melt. The channel's gap, which the barrier for electrons subtracts, is unchecked, as are the density, the permittivity and the bonds.", "properties": {}}, "caveats": ["By our own rule, a cell is partly crystallised if its cations' strongest Bragg peak is over half a perfect crystal's. Glassy ones have 0.15 to 0.4 of it, and some lie between.", "The hybrid's gaps of these glasses can miss those of real films by about 2 eV either way. Silica's is 9.9 eV against a measured 8.9 (Afanas'ev and Stesmans, 2000)."], "quench_ps": 13.8, "partly_crystallised": false, "density_g_cm3": 3.177, "optical_permittivity_zz": 2.254, "gap_ev": {"r2scan": 5.958, "hse06": 7.127, "dielectric_dependent_pbe0": 9.738, "dielectric_dependent_pbe0_with_vibrations": 9.337}, "cations": {"Hf": {"anions_around": 5.571, "median_bond_angstrom": 2.011}, "Si": {"anions_around": 4.0, "median_bond_angstrom": 1.617}}, "largest_force_left_ev_angstrom": 0.031, "structure_from_learned_potential": {"lattice_angstrom": [[11.772, 0.0, 0.0], [0.0, 11.772, 0.0], [0.0, 0.0, 11.772]], "sites_fractional": [["O", 0.2427, 0.7299, 0.1497], ["O", 0.4059, 0.6177, 0.9077], ["O", 0.9859, 0.4036, 0.9793], ["O", 0.2633, 0.2501, 0.5886], ["O", 0.8873, 0.2206, 0.8894], ["O", 0.3157, 0.9203, 0.5229], ["O", 0.4248, 0.2087, 0.9715], ["Si", 0.0756, 0.9367, 0.9408], ["Si", 0.9352, 0.847, 0.3043], ["O", 0.0864, 0.3691, 0.555], ["Si", 0.8939, 0.5516, 0.4444], ["O", 0.8683, 0.8225, 0.4232], ["O", 0.6151, 0.5125, 0.6492], ["Si", 0.2147, 0.862, 0.4461], ["Si", 0.3423, 0.5492, 0.6061], ["O", 0.8348, 0.5657, 0.0523], ["Si", 0.4591, 0.0896, 0.6983], ["O", 0.3395, 0.0336, 0.7361], ["O", 0.3029, 0.5696, 0.2901], ["O", 0.6798, 0.7306, 0.3396], ["Si", 0.9239, 0.2881, 0.0089], ["Si", 0.6794, 0.8885, 0.0527], ["Si", 0.4376, 0.495, 0.962], ["O", 0.8197, 0.648, 0.7557], ["O", 0.6777, 0.7925, 0.5613], ["O", 0.211, 0.5817, 0.5897], ["Si", 0.9616, 0.5373, 0.0089], ["O", 0.2088, 0.2346, 0.03], ["O", 0.6841, 0.9178, 0.9183], ["O", 0.0336, 0.6806, 0.6885], ["Hf", 0.677, 0.6671, 0.6767], ["O", 0.8719, 0.5614, 0.3123], ["O", 0.5316, 0.4364, 0.8781], ["O", 0.7663, 0.1535, 0.2108], ["Si", 0.9599, 0.3833, 0.6054], ["O", 0.3353, 0.0988, 0.3883], ["Hf", 0.8033, 0.0414, 0.9076], ["O", 0.9178, 0.2639, 0.6603], ["O", 0.1327, 0.1962, 0.4201], ["Hf", 0.5695, 0.8473, 0.2649], ["O", 0.283, 0.7779, 0.3639], ["O", 0.3581, 0.8138, 0.8031], ["O", 0.4062, 0.643, 0.6788], ["Si", 0.9483, 0.6017, 0.7612], ["Si", 0.7534, 0.7531, 0.4545], ["Si", 0.4074, 0.0041, 0.4634], ["Hf", 0.5117, 0.0655, 0.9649], ["O", 0.548, 0.0676, 0.7988], ["O", 0.7214, 0.3132, 0.7576], ["O", 0.0188, 0.6004, 0.4794], ["Si", 0.1271, 0.1462, 0.0954], ["O", 0.1763, 0.1255, 0.221], ["Si", 0.3227, 0.703, 0.2559], ["Si", 0.3085, 0.2791, 0.9499], ["O", 0.1528, 0.9742, 0.3917], ["O", 0.4871, 0.4953, 0.0882], ["O", 0.9558, 0.4737, 0.7081], ["O", 0.4042, 0.5248, 0.4862], ["O", 0.7954, 0.6289, 0.509], ["O", 0.6736, 0.7678, 0.1141], ["O", 0.9901, 0.6005, 0.8902], ["O", 0.8904, 0.7673, 0.1985], ["Si", 0.184, 0.3021, 0.4873], ["Hf", 0.0772, 0.7348, 0.1434], ["O", 0.3632, 0.4303, 0.6834], ["O", 0.0492, 0.5764, 0.1052], ["O", 0.482, 0.0625, 0.5665], ["O", 0.2596, 0.3808, 0.4042], ["O", 0.9198, 0.9831, 0.2719], ["O", 0.6752, 0.1487, 0.0039], ["Hf", 0.7704, 0.6311, 0.1931], ["Si", 0.5517, 0.4326, 0.1933], ["O", 0.3716, 0.9771, 0.9483], ["O", 0.4537, 0.2373, 0.699], ["O", 0.9993, 0.2012, 0.0845], ["O", 0.326, 0.4143, 0.9653], ["O", 0.7873, 0.0989, 0.7515], ["O", 0.7927, 0.9682, 0.0888], ["Si", 0.8289, 0.2286, 0.7576], ["O", 0.9542, 0.9801, 0.8931], ["O", 0.8812, 0.4252, 0.5005], ["Si", 0.3244, 0.2977, 0.6981], ["O", 0.5702, 0.7229, 0.7929], ["Si", 0.7066, 0.2322, 0.1137], ["O", 0.5987, 0.3051, 0.1564], ["O", 0.5627, 0.9508, 0.1001], ["O", 0.2659, 0.2677, 0.8164], ["O", 0.1356, 0.79, 0.5313], ["O", 0.4604, 0.4117, 0.2965], ["Si", 0.7962, 0.0198, 0.2229], ["Si", 0.3577, 0.4712, 0.3661], ["Si", 0.1003, 0.6644, 0.57], ["Si", 0.3079, 0.9377, 0.8336], ["O", 0.453, 0.7312, 0.2305], ["Hf", 0.5741, 0.3807, 0.7327], ["O", 0.1228, 0.0254, 0.0348], ["O", 0.1714, 0.9321, 0.8416], ["O", 0.806, 0.3167, 0.0715], ["O", 0.6538, 0.5137, 0.2267], ["O", 0.4874, 0.9355, 0.3782], ["Si", 0.4354, 0.7016, 0.8011], ["O", 0.0576, 0.8178, 0.0025], ["Si", 0.2004, 0.0963, 0.353], ["O", 0.065, 0.8051, 0.3014], ["O", 0.7012, 0.9549, 0.291]]}, "structure_after_r2scan": {"lattice_angstrom": [[11.868, 0.256, 0.182], [0.256, 11.796, 0.175], [0.182, 0.175, 11.795]], "sites_fractional": [["O", 0.2451, 0.7321, 0.1489], ["O", 0.3963, 0.6113, 0.9005], ["O", 0.9854, 0.4022, 0.9788], ["O", 0.2712, 0.2521, 0.5903], ["O", 0.8873, 0.224, 0.8895], ["O", 0.3094, 0.9194, 0.5257], ["O", 0.4264, 0.2004, 0.9669], ["Si", 0.0814, 0.9424, 0.9519], ["Si", 0.9326, 0.8424, 0.3003], ["O", 0.0945, 0.3752, 0.5619], ["Si", 0.8974, 0.5525, 0.4485], ["O", 0.863, 0.8182, 0.4196], ["O", 0.6139, 0.5149, 0.6496], ["Si", 0.2126, 0.8663, 0.4479], ["Si", 0.3411, 0.5508, 0.605], ["O", 0.8425, 0.5655, 0.0589], ["Si", 0.4615, 0.088, 0.6934], ["O", 0.3422, 0.0388, 0.7372], ["O", 0.3014, 0.5779, 0.2971], ["O", 0.6787, 0.727, 0.3425], ["Si", 0.9221, 0.2888, 0.0066], ["Si", 0.6816, 0.8873, 0.0544], ["Si", 0.4334, 0.4901, 0.9598], ["O", 0.8148, 0.6461, 0.7583], ["O", 0.6716, 0.7936, 0.5605], ["O", 0.2094, 0.5814, 0.5878], ["Si", 0.9678, 0.5364, 0.0092], ["O", 0.2091, 0.228, 0.0278], ["O", 0.6862, 0.9228, 0.9202], ["O", 0.0255, 0.6797, 0.6836], ["Hf", 0.676, 0.6651, 0.6763], ["O", 0.8718, 0.5571, 0.3176], ["O", 0.527, 0.4277, 0.8747], ["O", 0.7565, 0.1498, 0.2058], ["Si", 0.9675, 0.385, 0.6126], ["O", 0.3305, 0.0963, 0.3869], ["Hf", 0.8057, 0.0438, 0.9105], ["O", 0.9285, 0.264, 0.6647], ["O", 0.1362, 0.2039, 0.4282], ["Hf", 0.5663, 0.8441, 0.2654], ["O", 0.2828, 0.7887, 0.3598], ["O", 0.3527, 0.8147, 0.7994], ["O", 0.3985, 0.6451, 0.6742], ["Si", 0.9449, 0.6014, 0.7624], ["Si", 0.7496, 0.7531, 0.4544], ["Si", 0.4018, 0.0008, 0.4646], ["Hf", 0.5161, 0.0566, 0.9574], ["O", 0.5513, 0.0597, 0.7897], ["O", 0.7231, 0.3133, 0.7522], ["O", 0.0191, 0.6033, 0.4769], ["Si", 0.1259, 0.146, 0.0989], ["O", 0.1698, 0.1342, 0.2264], ["Si", 0.3233, 0.709, 0.2557], ["Si", 0.3104, 0.2756, 0.9505], ["O", 0.1473, 0.9801, 0.3955], ["O", 0.4846, 0.5004, 0.0828], ["O", 0.9574, 0.4726, 0.7149], ["O", 0.4052, 0.524, 0.4856], ["O", 0.7956, 0.6295, 0.5131], ["O", 0.6785, 0.7657, 0.1159], ["O", 0.9891, 0.6026, 0.8888], ["O", 0.8929, 0.7611, 0.1992], ["Si", 0.1906, 0.3056, 0.491], ["Hf", 0.0813, 0.7285, 0.1431], ["O", 0.3659, 0.4307, 0.6824], ["O", 0.0575, 0.5722, 0.0989], ["O", 0.4768, 0.0582, 0.5613], ["O", 0.2649, 0.3833, 0.4051], ["O", 0.911, 0.9788, 0.268], ["O", 0.6753, 0.1506, 0.999], ["Hf", 0.7723, 0.6274, 0.1973], ["Si", 0.5513, 0.4377, 0.1874], ["O", 0.3811, 0.9704, 0.945], ["O", 0.4589, 0.2354, 0.6937], ["O", 0.9979, 0.2008, 0.0834], ["O", 0.3271, 0.4081, 0.9733], ["O", 0.7969, 0.1012, 0.7539], ["O", 0.7895, 0.9647, 0.0892], ["Si", 0.8341, 0.2302, 0.7583], ["O", 0.9606, 0.9901, 0.9074], ["O", 0.889, 0.4274, 0.5088], ["Si", 0.3298, 0.2988, 0.6972], ["O", 0.5614, 0.7175, 0.7887], ["Si", 0.7019, 0.2324, 0.1068], ["O", 0.5949, 0.309, 0.1501], ["O", 0.5623, 0.9492, 0.1012], ["O", 0.2713, 0.2723, 0.8176], ["O", 0.1318, 0.7896, 0.5276], ["O", 0.463, 0.4177, 0.2948], ["Si", 0.7878, 0.0158, 0.2214], ["Si", 0.3594, 0.4748, 0.3677], ["Si", 0.0969, 0.6643, 0.5663], ["Si", 0.3117, 0.941, 0.8347], ["O", 0.4536, 0.7325, 0.2298], ["Hf", 0.5738, 0.3793, 0.7281], ["O", 0.1257, 0.021, 0.0504], ["O", 0.1766, 0.946, 0.8507], ["O", 0.8016, 0.3155, 0.068], ["O", 0.6526, 0.5147, 0.2172], ["O", 0.4824, 0.9288, 0.3802], ["Si", 0.4277, 0.6987, 0.7956], ["O", 0.0646, 0.8181, 0.0048], ["Si", 0.1963, 0.1011, 0.3568], ["O", 0.064, 0.8056, 0.2964], ["O", 0.6934, 0.9507, 0.2897]]}, "run_times": ["r²SCAN and HSE06 on the channel in our DFT code, 2 runs (3 to 12 atoms): 24 to 45 s each on 16 vCPUs (AMD EPYC, Intel Xeon).", "melt, quench and vibrations of the glass with PET-MAD, 6 runs (105 atoms): 878 to 936 s each on 4 vCPUs (Intel Xeon).", "r²SCAN relaxation of the glass in our DFT code, 6 runs (105 atoms): 92 to 231 s each on 16 vCPUs (AMD EPYC, Intel Xeon).", "levels of the glass in our DFT code, once with HSE06 and twice with dielectric-dependent PBE0, 6 runs (105 atoms): 227 to 608 s each on 16 vCPUs (AMD EPYC, Intel Xeon).", "melt and quench of the film with PET-MAD, 16 runs (147 atoms): 2,229 to 2,864 s each on 4 vCPUs (AMD EPYC).", "relaxation of the sheet on the film with PET-MAD and D3, 16 runs (183 atoms): 374 to 1,262 s each on 4 vCPUs (AMD EPYC).", "r²SCAN+rVV10 relaxation of the stack in our DFT code, 16 runs (183 atoms): 107 to 355 s each on 16 vCPUs (AMD EPYC, Intel Xeon)."]}